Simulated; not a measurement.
{"formula": "Mg4Rh2PdAu", "space_group": "R-3m", "property": "relaxed structure and formation energy", "method": {"name": "r²SCAN", "program": "dft", "known_error": "On alloys and other crystals with few anions or none in our tests, it missed measured formation enthalpies by 0.05 eV per atom and volumes by 1.5% on average. Its competing phases and elements may have used any of our builds. Put on one zero, their energies agreed within 0.13 meV per atom in nine of ten, but about one magnetic run in fifty ended in another state."}, "notes": ["A learned potential took the relaxation's first steps, and DFT finished it. No distortion of lower symmetry was looked for, except any that an order of spins or orbitals brings, so the crystal may be unstable against one.", "The values with spin–orbit coupling rest on a further run, with no atom moved. All the others leave it out.", "The hull is built from a list of measured and predicted phases of these elements, in the same method. Most of those were relaxed by a learned potential and then loosely by DFT, which in a few left the potential's cell as it was.", "In our tests the cohesive energies of 22 transition metals missed by 0.4 eV per atom on average, and a compound carries its elements' errors in proportion.", "The states at the Fermi level are averaged over about 0.1 eV.", "A label such as Mg1 counts that element's sites, in the structure's order.", "The formation energy is relative to hcp Mg, fcc Rh, fcc Pd (ferromagnetic in r²SCAN, unlike the real metal; the moments lower that metal by about 10 meV per Pd atom) and fcc Au.", "Our list of phases has no other structure of this formula, so none was compared."], "values": {"formation_energy_eV_per_atom": -0.609, "energy_above_hull_meV_per_atom": 8, "cohesive_energy_eV_per_atom": 3.77, "band_gap_eV": 0.0, "states_at_fermi_level_per_eV_per_atom": 0.18, "unenhanced_sommerfeld_coefficient_mJ_per_K2_per_mol_of_atoms": 0.42, "density_g_per_cm3": 8.18, "volume_Å3_per_atom": 15.38, "magnetic_order": "none", "formation_energy_with_spin_orbit_eV_per_atom": -0.613, "band_gap_with_spin_orbit_eV": 0.0, "states_at_fermi_level_with_spin_orbit_per_eV_per_atom": 0.17, "dimensions_of_bonding": 3, "is_polar": false, "nearest_neighbours_Å": {"Mg–Pd": 2.67, "Mg–Rh": 2.69, "Mg–Au": 2.73}, "neighbours": {"Mg1": "1 Pd at 2.67 Å, 4 Rh (3 at 2.69 and 1 at 2.73 Å), 3 Au at 2.73 Å and 6 Mg (3 at 3.13 and 3 at 3.18 Å)", "Mg2": "4 Rh (1 at 2.70 and 3 at 2.74 Å), 3 Pd at 2.70 Å, 1 Au at 2.76 Å and 6 Mg (3 at 3.09 and 3 at 3.13 Å)", "Rh": "8 Mg at 2.69 to 2.74 Å, 3 Au at 3.12 Å and 3 Pd at 3.15 Å", "Pd": "8 Mg (2 at 2.67 and 6 at 2.70 Å) and 6 Rh at 3.15 Å", "Au": "8 Mg (6 at 2.73 and 2 at 2.76 Å) and 6 Rh at 3.12 Å"}, "lowest_mixture_of_other_formulas": [{"formula": "Mg3Rh2Au", "space_group": "Cmmm", "share_of_atoms": 0.375, "formation_energy_eV_per_atom": -0.576, "structure_is_from": "Alexandria"}, {"formula": "Mg3RhPd2", "space_group": "Cmmm", "share_of_atoms": 0.375, "formation_energy_eV_per_atom": -0.676, "structure_is_by_analogy": true}, {"formula": "Mg2RhAu", "space_group": "P4/mmm", "share_of_atoms": 0.25, "formation_energy_eV_per_atom": -0.59, "structure_is_from": "OQMD"}], "energy_above_that_mixture_meV_per_atom": 8}, "structure": {"cell": {"a": 4.431, "c": 21.706}, "sites": [["Mg", "6c", 0, 0, 0.123], ["Mg", "6c", 0, 0, 0.3731], ["Rh", "6c", 0, 0, 0.2489], ["Pd", "3a", 0, 0, 0], ["Au", "3b", 0, 0, 0.5]], "relaxed_in": "r²SCAN", "before_relaxation": {"source": "a calculated one from the Alexandria database", "space_group": "R-3m", "cell": {"a": 4.474, "c": 21.94}, "sites": [["Mg", "6c", 0, 0, 0.123], ["Mg", "6c", 0, 0, 0.3731], ["Rh", "6c", 0, 0, 0.249], ["Pd", "3a", 0, 0, 0], ["Au", "3b", 0, 0, 0.5]]}}, "notes_on_the_results": {"notes": ["No lower state came from starting with parallel spins."]}, "run_times": {"relaxation_and_ground_state": ["The learned potential PET-MAD, first guess at the structure, which DFT may not use (8 atoms): 10 s on 4 vCPUs (Intel Xeon).", "r²SCAN single point, 5 runs (8 atoms): from 5 s (256 k-points, light settings) to 15 s (864 k-points) on 4 vCPUs (AMD EPYC), summing to 60 s.", "r²SCAN relaxation (8 atoms, 338 k-points, 4 steps): 14 s on 4 vCPUs (AMD EPYC).", "r²SCAN relaxation (8 atoms, 864 k-points, 4 steps): 9 s on 16 vCPUs (AMD EPYC).", "r²SCAN single point with band energies (8 atoms, 392 k-points, bands at 180 k-points): 23 s on 4 vCPUs (AMD EPYC).", "r²SCAN single point with density of states (8 atoms, 196 k-points, 1,568-point k-mesh for the density of states): 15 s on 4 vCPUs (AMD EPYC).", "r²SCAN+SOC single point with density of states (8 atoms, 196 k-points, 1,568-point k-mesh for the density of states): 13 s on 16 vCPUs (AMD EPYC).", "Together these used 14 vCPU-minutes."]}}